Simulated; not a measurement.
{"material": "amorphous Zn₀.₈B₀.₂O₁.₁ on Si", "family": "amorphous insulators on silicon, germanium and other cubic channels", "design": {"channel": "Si", "host": "Zn", "guest": "B", "share": 0.2, "nitrogen": 0}, "what": "one cell of amorphous Zn₀.₈B₀.₂O₁.₁", "formula": "Zn56B14O77", "method": "Quenched from the melt with the learned potential PET-MAD, which also gave the vibrations, and relaxed with its cell in r²SCAN (our DFT code). The gap with vibrations is from one snapshot, so its difference from the gap at rest is noisy. A gap is at Γ. It passes over one filled level for every 20 anions, and up to as many empty ones that are spread over fewer than ten atoms. The optical permittivity is from r²SCAN in VASP.", "check_against_measurements": {"summary": "This method failed its check, against internal photoemission from one group on 12 channels and photoemission from seven groups on silicon. Between channels, a change in the insulator's conduction edge over the channel's valence edge was 0.68 eV off (root mean square), where 0.5 was allowed and predicting no change gives 0.70. A change of insulator was 0.69 eV off for electrons, against 0.64, and 0.87 for holes, against 0.92. Without silica, both were about twice as far off as predicting no change. Against internal photoemission, the conduction edges of insulators other than silica lay 0.5 eV too low on silicon, on average, and 0.5 eV too high on germanium. Barriers for holes were 0.7 eV too high on average, and Al₂O₃'s and HfO₂'s on silicon 0.9 to 2.3 eV too high. Nine of the alloy channels weren't compared, SiGe among them. The channel's gap, which the barrier for electrons subtracts, is unchecked, as are the density, the permittivity and the bonds.", "properties": {}}, "caveats": ["By our own rule, a cell is partly crystallised if its cations' strongest Bragg peak is over half a perfect crystal's. Glassy ones have 0.15 to 0.4 of it, and some lie between.", "The hybrid's gaps of these glasses can miss those of real films by about 2 eV either way. Silica's is 9.9 eV against a measured 8.9 (Afanas'ev and Stesmans, 2000)."], "quench_ps": 14.7, "partly_crystallised": false, "density_g_cm3": 4.595, "optical_permittivity_zz": 3.45, "gap_ev": {"r2scan": 1.877, "hse06": 3.134, "dielectric_dependent_pbe0": 4.258, "dielectric_dependent_pbe0_with_vibrations": 4.026}, "cations": {"B": {"anions_around": 3.0, "median_bond_angstrom": 1.378}, "Zn": {"anions_around": 4.036, "median_bond_angstrom": 1.986}}, "largest_force_left_ev_angstrom": 0.04, "structure_from_learned_potential": {"lattice_angstrom": [[12.347, 0.0, 0.0], [0.0, 12.347, 0.0], [0.0, 0.0, 12.347]], "sites_fractional": [["O", 0.711, 0.2622, 0.785], ["O", 0.0099, 0.9655, 0.5651], ["Zn", 0.956, 0.4401, 0.3495], ["O", 0.6571, 0.8325, 0.059], ["Zn", 0.907, 0.7027, 0.1017], ["O", 0.0146, 0.4287, 0.1969], ["Zn", 0.6851, 0.4188, 0.353], ["B", 0.4598, 0.1649, 0.8986], ["Zn", 0.9149, 0.4387, 0.7981], ["O", 0.029, 0.584, 0.3767], ["Zn", 0.1223, 0.5501, 0.9], ["O", 0.3146, 0.7932, 0.6903], ["B", 0.2438, 0.4109, 0.5698], ["O", 0.1843, 0.6768, 0.9644], ["Zn", 0.4302, 0.7896, 0.7985], ["B", 0.2915, 0.4697, 0.1343], ["O", 0.1825, 0.1446, 0.9367], ["O", 0.955, 0.3053, 0.437], ["O", 0.3062, 0.3871, 0.483], ["Zn", 0.0875, 0.5724, 0.2294], ["O", 0.8142, 0.5055, 0.382], ["Zn", 0.4543, 0.0978, 0.1169], ["Zn", 0.6648, 0.0861, 0.2796], ["O", 0.6264, 0.5942, 0.9768], ["Zn", 0.7723, 0.252, 0.924], ["Zn", 0.7885, 0.5671, 0.5198], ["O", 0.8021, 0.1684, 0.2663], ["B", 0.5507, 0.5513, 0.4863], ["B", 0.6254, 0.9317, 0.0992], ["O", 0.5531, 0.493, 0.3943], ["Zn", 0.1917, 0.0862, 0.0869], ["O", 0.5644, 0.1877, 0.194], ["B", 0.8021, 0.0414, 0.8507], ["O", 0.4129, 0.1991, 0.9952], ["O", 0.2146, 0.8653, 0.9481], ["O", 0.8782, 0.7305, 0.9416], ["Zn", 0.5482, 0.7197, 0.0365], ["Zn", 0.315, 0.6286, 0.6918], ["Zn", 0.1492, 0.994, 0.8754], ["O", 0.2895, 0.3897, 0.6706], ["Zn", 0.554, 0.9492, 0.8897], ["O", 0.9056, 0.3499, 0.6794], ["Zn", 0.9352, 0.0855, 0.2512], ["O", 0.9223, 0.9397, 0.3169], ["O", 0.1441, 0.9263, 0.3035], ["O", 0.8139, 0.7217, 0.2337], ["O", 0.0998, 0.2137, 0.6654], ["O", 0.2725, 0.6313, 0.5372], ["Zn", 0.6593, 0.7225, 0.2705], ["O", 0.5433, 0.2277, 0.8617], ["Zn", 0.9227, 0.4342, 0.0629], ["O", 0.8886, 0.8947, 0.0991], ["Zn", 0.4946, 0.3389, 0.1795], ["Zn", 0.8031, 0.8822, 0.2364], ["O", 0.8258, 0.5571, 0.0881], ["B", 0.0429, 0.2496, 0.3896], ["Zn", 0.6706, 0.5325, 0.1226], ["Zn", 0.7883, 0.6029, 0.9431], ["O", 0.034, 0.1418, 0.3697], ["O", 0.5594, 0.8722, 0.7565], ["Zn", 0.2016, 0.7119, 0.1152], ["Zn", 0.3505, 0.0391, 0.7212], ["O", 0.2348, 0.5595, 0.1711], ["O", 0.5182, 0.8026, 0.5256], ["O", 0.7388, 0.9486, 0.8659], ["O", 0.6373, 0.5827, 0.5452], ["Zn", 0.1709, 0.0836, 0.3015], ["O", 0.8054, 0.134, 0.55], ["O", 0.3773, 0.0213, 0.5721], ["Zn", 0.6481, 0.1566, 0.5476], ["Zn", 0.9313, 0.7462, 0.6117], ["O", 0.3315, 0.7729, 0.1756], ["B", 0.2502, 0.4232, 0.7691], ["O", 0.1296, 0.3119, 0.3636], ["O", 0.7364, 0.8946, 0.5488], ["O", 0.5577, 0.9971, 0.0409], ["B", 0.7565, 0.8193, 0.4691], ["O", 0.9954, 0.4718, 0.9223], ["O", 0.349, 0.5945, 0.3629], ["Zn", 0.0319, 0.3393, 0.5958], ["Zn", 0.7125, 0.8483, 0.7313], ["Zn", 0.2784, 0.26, 0.3884], ["Zn", 0.9583, 0.8277, 0.839], ["B", 0.3334, 0.0235, 0.4694], ["O", 0.3483, 0.9267, 0.4143], ["O", 0.6681, 0.281, 0.4264], ["Zn", 0.038, 0.9314, 0.4222], ["O", 0.4299, 0.0685, 0.8495], ["O", 0.4008, 0.4687, 0.1571], ["O", 0.45, 0.8044, 0.9521], ["O", 0.8358, 0.7404, 0.4765], ["B", 0.3566, 0.6072, 0.4719], ["Zn", 0.7922, 0.8558, 0.9812], ["O", 0.8192, 0.3175, 0.0478], ["O", 0.8209, 0.1038, 0.9424], ["O", 0.6659, 0.9569, 0.1991], ["Zn", 0.5767, 0.5955, 0.8367], ["O", 0.1071, 0.7675, 0.8155], ["O", 0.2134, 0.1941, 0.1983], ["O", 0.2315, 0.5314, 0.7864], ["O", 0.0413, 0.0503, 0.1356], ["Zn", 0.2976, 0.8955, 0.27], ["Zn", 0.3796, 0.8505, 0.5599], ["Zn", 0.9429, 0.0277, 0.0165], ["O", 0.8349, 0.072, 0.7507], ["Zn", 0.5843, 0.9272, 0.4714], ["O", 0.0001, 0.9682, 0.8876], ["Zn", 0.818, 0.218, 0.4203], ["Zn", 0.4051, 0.6349, 0.221], ["Zn", 0.0935, 0.0682, 0.6327], ["O", 0.1991, 0.991, 0.7243], ["O", 0.4153, 0.2975, 0.3164], ["Zn", 0.8298, 0.2166, 0.684], ["Zn", 0.1307, 0.3226, 0.1938], ["Zn", 0.0287, 0.8873, 0.1929], ["Zn", 0.7312, 0.2708, 0.1643], ["O", 0.0524, 0.7217, 0.1684], ["O", 0.4518, 0.585, 0.5277], ["O", 0.6931, 0.6762, 0.7408], ["Zn", 0.8952, 0.661, 0.3472], ["Zn", 0.1479, 0.2189, 0.8063], ["Zn", 0.1589, 0.8305, 0.6756], ["Zn", 0.8593, 0.9855, 0.6155], ["O", 0.5706, 0.1829, 0.6744], ["O", 0.1377, 0.4494, 0.5642], ["Zn", 0.2765, 0.2747, 0.9855], ["O", 0.6433, 0.3997, 0.1979], ["Zn", 0.5649, 0.7032, 0.6316], ["O", 0.856, 0.6014, 0.6542], ["B", 0.1693, 0.7715, 0.907], ["O", 0.0778, 0.7399, 0.5753], ["O", 0.8683, 0.8418, 0.7123], ["Zn", 0.5348, 0.2178, 0.3674], ["O", 0.2763, 0.1077, 0.4257], ["B", 0.6074, 0.2223, 0.7678], ["O", 0.4669, 0.6382, 0.7457], ["Zn", 0.1178, 0.6056, 0.5084], ["O", 0.2278, 0.349, 0.8484], ["B", 0.7766, 0.6019, 0.7322], ["O", 0.689, 0.8267, 0.3798], ["O", 0.7787, 0.5216, 0.8101], ["O", 0.588, 0.0726, 0.4201], ["Zn", 0.4037, 0.4436, 0.3674], ["O", 0.2362, 0.3882, 0.0842], ["O", 0.3266, 0.0011, 0.1339], ["O", 0.5601, 0.6509, 0.184], ["Zn", 0.3477, 0.8754, 0.0415]]}, "structure_after_r2scan": {"lattice_angstrom": [[12.053, 0.083, -0.124], [0.083, 12.302, 0.416], [-0.124, 0.416, 12.312]], "sites_fractional": [["O", 0.7204, 0.258, 0.7718], ["O", 0.0626, 0.9634, 0.5779], ["Zn", 0.9456, 0.4383, 0.343], ["O", 0.6602, 0.8383, 0.0653], ["Zn", 0.9014, 0.7043, 0.1092], ["O", 0.0087, 0.4216, 0.1954], ["Zn", 0.6846, 0.4149, 0.3586], ["B", 0.4677, 0.1859, 0.9029], ["Zn", 0.8985, 0.4566, 0.7806], ["O", 0.0196, 0.5792, 0.3717], ["Zn", 0.1047, 0.5639, 0.8881], ["O", 0.2954, 0.8036, 0.679], ["B", 0.2462, 0.407, 0.5692], ["O", 0.1856, 0.6747, 0.9585], ["Zn", 0.4273, 0.8112, 0.7813], ["B", 0.2883, 0.4659, 0.1293], ["O", 0.1819, 0.146, 0.9457], ["O", 0.949, 0.3015, 0.4367], ["O", 0.3045, 0.3652, 0.4893], ["Zn", 0.0802, 0.5668, 0.2275], ["O", 0.8105, 0.4963, 0.4076], ["Zn", 0.4575, 0.1028, 0.1123], ["Zn", 0.664, 0.0746, 0.289], ["O", 0.6241, 0.6025, 0.9826], ["Zn", 0.7724, 0.247, 0.9205], ["Zn", 0.7893, 0.4878, 0.5638], ["O", 0.801, 0.1634, 0.2695], ["B", 0.5495, 0.5239, 0.5104], ["B", 0.635, 0.9402, 0.0997], ["O", 0.5526, 0.4784, 0.4145], ["Zn", 0.1926, 0.0903, 0.0963], ["O", 0.5649, 0.1905, 0.1943], ["B", 0.8142, 0.045, 0.8504], ["O", 0.4221, 0.2243, 0.9964], ["O", 0.2314, 0.8605, 0.9195], ["O", 0.8754, 0.7333, 0.9383], ["Zn", 0.5486, 0.7278, 0.0365], ["Zn", 0.3075, 0.639, 0.6941], ["Zn", 0.1701, 0.0052, 0.861], ["O", 0.2941, 0.3999, 0.6726], ["Zn", 0.552, 0.9601, 0.8922], ["O", 0.8846, 0.3786, 0.6523], ["Zn", 0.9329, 0.0754, 0.2585], ["O", 0.9284, 0.9267, 0.3313], ["O", 0.1507, 0.9066, 0.3148], ["O", 0.8038, 0.7134, 0.2421], ["O", 0.0758, 0.2155, 0.6537], ["O", 0.2761, 0.6542, 0.5251], ["Zn", 0.6456, 0.7317, 0.2765], ["O", 0.5507, 0.2482, 0.8547], ["Zn", 0.9156, 0.431, 0.0593], ["O", 0.8952, 0.8836, 0.1025], ["Zn", 0.4915, 0.3403, 0.1733], ["Zn", 0.8098, 0.8722, 0.2454], ["O", 0.8283, 0.5587, 0.0934], ["B", 0.0382, 0.2451, 0.3934], ["Zn", 0.6707, 0.5394, 0.1315], ["Zn", 0.7894, 0.6033, 0.9431], ["O", 0.0269, 0.1378, 0.3781], ["O", 0.5417, 0.9182, 0.7437], ["Zn", 0.2018, 0.709, 0.1078], ["Zn", 0.4226, 0.0601, 0.7097], ["O", 0.2304, 0.5511, 0.1713], ["O", 0.4992, 0.7815, 0.5171], ["O", 0.7446, 0.954, 0.8529], ["O", 0.6362, 0.5419, 0.5782], ["Zn", 0.1584, 0.0637, 0.3191], ["O", 0.8176, 0.1232, 0.5576], ["O", 0.4146, 0.0206, 0.5608], ["Zn", 0.6536, 0.1402, 0.5544], ["Zn", 0.9127, 0.7426, 0.6088], ["O", 0.3324, 0.7719, 0.1685], ["B", 0.2406, 0.4287, 0.7649], ["O", 0.1263, 0.308, 0.367], ["O", 0.7055, 0.8893, 0.5526], ["O", 0.5645, 0.0084, 0.0399], ["B", 0.732, 0.8225, 0.4716], ["O", 0.9742, 0.4847, 0.9095], ["O", 0.3529, 0.5863, 0.3657], ["Zn", 0.0272, 0.3486, 0.581], ["Zn", 0.7081, 0.8732, 0.715], ["Zn", 0.2758, 0.2451, 0.3813], ["Zn", 0.9606, 0.8328, 0.8402], ["B", 0.3421, 0.0207, 0.4759], ["O", 0.3533, 0.9341, 0.4091], ["O", 0.6709, 0.2737, 0.4387], ["Zn", 0.0418, 0.8828, 0.441], ["O", 0.4386, 0.0894, 0.8644], ["O", 0.4017, 0.4716, 0.1412], ["O", 0.4592, 0.8209, 0.9395], ["O", 0.814, 0.7435, 0.4823], ["B", 0.3603, 0.6041, 0.4728], ["Zn", 0.7928, 0.859, 0.9809], ["O", 0.8076, 0.3183, 0.0412], ["O", 0.824, 0.0967, 0.9469], ["O", 0.6852, 0.9665, 0.1933], ["Zn", 0.5724, 0.5928, 0.8421], ["O", 0.1063, 0.7621, 0.802], ["O", 0.2149, 0.1807, 0.2209], ["O", 0.2177, 0.5363, 0.7787], ["O", 0.042, 0.0458, 0.1469], ["Zn", 0.3027, 0.8936, 0.262], ["Zn", 0.3488, 0.816, 0.5324], ["Zn", 0.9589, 0.019, 0.0169], ["O", 0.8678, 0.0816, 0.7605], ["Zn", 0.5499, 0.928, 0.4901], ["O", 0.0232, 0.9599, 0.895], ["Zn", 0.8187, 0.2051, 0.4194], ["Zn", 0.4021, 0.6255, 0.2172], ["Zn", 0.1533, 0.0906, 0.598], ["O", 0.2468, 0.0713, 0.7319], ["O", 0.4122, 0.2968, 0.315], ["Zn", 0.8482, 0.221, 0.6762], ["Zn", 0.1302, 0.3146, 0.1984], ["Zn", 0.0338, 0.8762, 0.2043], ["Zn", 0.7227, 0.2673, 0.1623], ["O", 0.0554, 0.7188, 0.1664], ["O", 0.4456, 0.5629, 0.5422], ["O", 0.6909, 0.7046, 0.7308], ["Zn", 0.87, 0.6494, 0.3729], ["Zn", 0.1736, 0.2073, 0.7825], ["Zn", 0.1352, 0.8353, 0.6582], ["Zn", 0.9088, 0.0002, 0.631], ["O", 0.5699, 0.1695, 0.6805], ["O", 0.1409, 0.4563, 0.5564], ["Zn", 0.2673, 0.277, 0.9795], ["O", 0.6441, 0.4002, 0.2057], ["Zn", 0.5638, 0.6887, 0.6259], ["O", 0.8545, 0.6016, 0.6724], ["B", 0.1763, 0.7697, 0.8919], ["O", 0.0593, 0.7468, 0.5433], ["O", 0.8811, 0.8554, 0.7015], ["Zn", 0.5386, 0.2176, 0.368], ["O", 0.2556, 0.097, 0.458], ["B", 0.6122, 0.2239, 0.7639], ["O", 0.4605, 0.6522, 0.751], ["Zn", 0.1172, 0.6105, 0.4929], ["O", 0.2114, 0.3485, 0.8393], ["B", 0.762, 0.6169, 0.7345], ["O", 0.6698, 0.8381, 0.3761], ["O", 0.7413, 0.5305, 0.8102], ["O", 0.5877, 0.0717, 0.4243], ["Zn", 0.402, 0.4323, 0.3804], ["O", 0.2326, 0.3818, 0.0863], ["O", 0.3329, 0.9986, 0.1291], ["O", 0.5582, 0.6514, 0.1877], ["Zn", 0.3513, 0.8797, 0.0322]]}, "run_times": ["r²SCAN and HSE06 on the channel's crystal in our DFT code (8 atoms): 26 s on 16 vCPUs (Intel Xeon).", "melt, quench and vibrations of the glass with PET-MAD, 6 runs (147 atoms): 1,580 to 2,356 s each on 4 vCPUs (Intel Xeon).", "r²SCAN relaxation of the glass in our DFT code, 6 runs (147 atoms): 173 to 1,139 s each on 16 vCPUs (AMD EPYC, Intel Xeon).", "levels of the glass in our DFT code, once with HSE06 and twice with dielectric-dependent PBE0, 6 runs (147 atoms): 688 to 1,293 s each on 16 vCPUs (AMD EPYC, Intel Xeon).", "melt and quench of the insulator on the channel with PET-MAD, 10 runs (251 atoms): 679 to 1,970 s each on 16 vCPUs (AMD EPYC, Intel Xeon).", "r²SCAN relaxation of the stack in our DFT code, 10 runs (251 atoms): 156 to 364 s each on 16 vCPUs (AMD EPYC, Intel Xeon)."]}